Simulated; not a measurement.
{"formula": "SrGe", "space_group": "Cmcm", "property": "phonon-limited electrical resistivity", "method": {"name": "Harmonic phonons and their coupling to the electrons by linear response in r²SCAN, without spin–orbit coupling, and then the Boltzmann equation, whose result our own script scales to the converged plasma energy", "program": "dft", "known_error": "In our tests it gave 0.35 to 1.6 times the measured resistivities of 37 compounds, and typically 0.85 times."}, "notes": ["The mesh of phonons stands for a supercell 11 Å wide. The electrons' smearing of 0.4 eV, with which the phonons were calculated, can hide a weak charge-density wave. For the sums over the Fermi surface, the phonons and their coupling were interpolated onto a much denser mesh.", "The resistivity that is given without an axis is the inverse of the conductivity's mean over directions, the mean free path is a mean too, and the plasma energy a root mean square.", "In our tests on 20 superconductors, λ in r²SCAN was typically 1.5 times the value inferred from experiment."], "caution": "Some of these results are doubtful; see the notes after them.", "values": {"resistivity_300K_microohm_cm": 36, "resistivity_by_axis_300K_microohm_cm": {"a": 37, "b": 100, "c": 22}, "resistivity_rise_300K_percent_per_K": 0.35, "resistivity_77K_microohm_cm": 6.4, "resistivity_of_8nm_wire_along_best_of_three_axes_300K_microohm_cm": 41, "current_weighted_mean_free_path_300K_nm": 12, "drude_lifetime_300K_fs": 20, "electronic_thermal_conductivity_by_wiedemann_franz_300K_W_per_m_K": 20, "plasma_energy_eV": 2.6, "plasma_energy_by_axis_eV": {"a": 2.5, "b": 1.5, "c": 3.4}, "root_mean_square_fermi_speed_1e6_m_per_s": 0.54, "states_of_both_spins_at_fermi_level_per_eV_per_atom": 0.25, "electron_phonon_coupling_lambda": 0.21, "transport_electron_phonon_coupling": 0.21, "phonon_energy_below_which_half_of_the_transport_coupling_lies_meV": 15, "phonon_energy_below_which_half_of_the_resistivity_at_77K_lies_meV": 14}, "structure": {"cell": {"a": 4.829, "b": 11.385, "c": 4.19}, "sites": [["Sr", "4c", 0, 0.1364, 0.25], ["Ge", "4c", 0, 0.4297, 0.25]], "relaxed_in": "r²SCAN", "starting_structure": "a measured one from the Crystallography Open Database"}, "ground_state": {"method": "r²SCAN", "program": "dft", "energy_above_hull_meV_per_atom": 0, "magnetic_order": "none"}, "notes_on_the_results": {"notes": ["In μΩ cm, the resistivity is 1207 times the transport coupling, λ_tr, over the square of the plasma energy in eV, times 0.97 for how fully 300 K excites the phonons, and times 0.99 for the rest: the current favours the states that scatter least, and the bands change within kT of the Fermi level. The rise with temperature and the value at 77 K are by Ziman's formula, which at 77 K lay 10 to 80% above the full Boltzmann equation in our tests.", "The wire is a square one along c, the best of three directions at right angles, whose walls scatter every electron diffusely. Wires in other directions may differ: in our two tests on cubic metals, they gave up to 7% more in NiAl, and about twice as much in ReO₃.", "The mean free path isn't scaled to the converged plasma energy, and its convergence with the mesh for the Fermi surface wasn't checked. With an eighth of the points on the mesh for the Fermi surface, the resistivity comes out 4% higher, and changes by up to 4% along single directions, and the wire's differs by 5%. The full mesh's density of states is within 3% of the converged one. The phonons' own mesh wasn't refined. The phonons were calculated directly at none of the wavevectors that would double the primitive cell, so an instability there could be missed.", "The remaining notes are on the crystal's structure and ground state.", "Learned potentials relaxed some other structures of this formula and put them higher, and DFT didn't calculate them, so one may still be lower."]}, "run_times": {"this_property": ["r²SCAN single point (4 atoms, 80 k-points): 8 s on 4 vCPUs (AMD EPYC).", "r²SCAN relaxation (4 atoms, 336 k-points, 4 steps): 9 s on 4 vCPUs (AMD EPYC).", "r²SCAN relaxation (4 atoms, 1,920 k-points, 4 steps): 11 s on 16 vCPUs (AMD EPYC).", "r²SCAN DFPT electron–phonon coupling with its ground state, Boltzmann resistivity and Eliashberg equations (4 atoms, 405 k-points, 15-point q-mesh, 7,680-point fine k- and q-mesh): 22 min on 60 vCPUs (Intel Xeon).", "Together these used 22 vCPU-hours."]}}